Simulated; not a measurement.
{"series": "cyclo[CH(O)CHCH2CH2CHCH]* → cyclo[CH(O)CHCHCH2CHCH]* + H*, on the clean faces of conductors", "what_changes": "the face", "about": "These values are gathered from the members' own records, and the series may have further members that aren't given here. A pair of members is compared in the methods that have both. The methods disagree on it if two put it in opposite orders, each by more than any stated margin, and it's otherwise too close to tell if one is within that margin. Signs are counted likewise. A percentage is null where the mean size is within the margin. Agreement between methods doesn't show that they're right.", "quantities": [{"quantity": "the reaction's energy, in eV", "methods_and_checks": ["Plane-wave PAW DFT. rev-vdW-DF2 made the structures and vibrations, from starts that learned potentials proposed, and r²SCAN+rVV10, optB88-vdW and RPBE are single points on those structures. optB88-vdW is close kin to rev-vdW-DF2, so their agreement shows little, and RPBE has no dispersion, so it binds large fragments too weakly. A star marks what is adsorbed. Each fragment is alone in its cell on a clean face, where a film that grows is crowded and rough. Energies are electronic, with no zero-point energy unless they say so. Against 9 binding energies of H, O and small molecules on Ru, Rh and Ir, derived from measurements, the mean absolute error was 0.33 eV (29% of the mean size) in rev-vdW-DF2, 0.49 (43%) in r²SCAN+rVV10, 0.33 (29%) in optB88-vdW and 0.29 (25%) in RPBE. In rev-vdW-DF2, all of them were too strong. RPBE's error is mostly that of NH₃ and two alkanes, which it binds too weakly or not at all. In rev-vdW-DF2, 7 differences between them of over 0.2 eV (0.61 on average) were 25% off, and 100% had the right sign. So rev-vdW-DF2 missed our pass mark (0.2 eV and 25%, with differences under 50% off and 85% right in sign). Trends between faces are barely tested. No measured case had a halogen, a precursor or a large ligand, or was on Mo or a compound."], "members": [{"member": "Ir(100)", "rev-vdW-DF2": -0.56, "r²SCAN+rVV10": -0.68, "optB88-vdW": -0.48, "RPBE": -0.41}, {"member": "Rh(100)", "rev-vdW-DF2": -0.5, "r²SCAN+rVV10": -0.6, "optB88-vdW": -0.45, "RPBE": -0.37}], "agreement": {"margin": 0.05, "all methods but RPBE": {"on_each_member's_sign": {"agree": 2, "disagree": 0}, "on_each_pair's_order": {"agree": 0, "disagree": 0, "too_close_to_tell": 1}}, "all methods": {"on_each_member's_sign": {"agree": 2, "disagree": 0}, "on_each_pair's_order": {"agree": 0, "disagree": 0, "too_close_to_tell": 1}}, "r²SCAN+rVV10 against rev-vdW-DF2": {"on_each_member's_sign": {"agree": 2, "disagree": 0}, "on_each_pair's_order": {"agree": 1, "disagree": 0}, "mean_difference": -0.11, "mean_absolute_difference_as_percent_of_the_mean_size": 20.8, "mean_absolute_difference_in_changes_between_members_as_percent_of_their_mean_size": 33.3}, "optB88-vdW against rev-vdW-DF2": {"on_each_member's_sign": {"agree": 2, "disagree": 0}, "on_each_pair's_order": {"agree": 0, "disagree": 0, "too_close_to_tell": 1}, "mean_difference": 0.065, "mean_absolute_difference_as_percent_of_the_mean_size": 12.3, "mean_absolute_difference_in_changes_between_members_as_percent_of_their_mean_size": 50.0}, "RPBE against rev-vdW-DF2": {"on_each_member's_sign": {"agree": 2, "disagree": 0}, "on_each_pair's_order": {"agree": 0, "disagree": 0, "too_close_to_tell": 1}, "mean_difference": 0.14, "mean_absolute_difference_as_percent_of_the_mean_size": 26.4, "mean_absolute_difference_in_changes_between_members_as_percent_of_their_mean_size": 33.3}}}, {"quantity": "the barrier, as the rise from the reactants to the highest of them, the top and the products, in eV", "methods_and_checks": ["Plane-wave PAW DFT. rev-vdW-DF2 made the structures and vibrations, from starts that learned potentials proposed, and r²SCAN+rVV10, optB88-vdW and RPBE are single points on those structures. optB88-vdW is close kin to rev-vdW-DF2, so their agreement shows little, and RPBE has no dispersion, so it binds large fragments too weakly. A star marks what is adsorbed. Each fragment is alone in its cell on a clean face, where a film that grows is crowded and rough. Energies are electronic, with no zero-point energy unless they say so. Against 15 barriers of small molecules on Ru, Rh, Ir and NiAl, derived from measurements (three are those of functionals that match molecular beams, one of them RPBE), the mean absolute error was 0.41 eV (46% of the mean size) in rev-vdW-DF2, 0.50 (55%) in r²SCAN+rVV10, 0.35 (39%) in optB88-vdW and 0.16 (18%) in RPBE. On average rev-vdW-DF2 put the 7 from the gas 0.56 eV (77%) too low, the 5 splittings on the surface 0.29 eV (31%) too low and the 3 recombinations 0.28 eV (22%) too high. In rev-vdW-DF2, 29 differences between them of over 0.2 eV (0.87 on average) were 58% off, and 86% had the right sign. So rev-vdW-DF2 missed our pass mark (0.2 eV and 25%, with differences under 50% off and 85% right in sign). RPBE met it. Trends between faces are barely tested. No measured case had a halogen, a precursor or a large ligand, or was on Mo or a silicide."], "members": [{"member": "Ir(100)", "rev-vdW-DF2": 0.38, "r²SCAN+rVV10": 0.35, "optB88-vdW": 0.45, "RPBE": 0.48}, {"member": "Rh(100)", "rev-vdW-DF2": 0.2, "r²SCAN+rVV10": 0.18, "optB88-vdW": 0.24, "RPBE": 0.25}], "agreement": {"margin": 0.05, "all methods but RPBE": {"on_each_member's_sign": {"agree": 2, "disagree": 0}, "on_each_pair's_order": {"agree": 1, "disagree": 0}}, "all methods": {"on_each_member's_sign": {"agree": 2, "disagree": 0}, "on_each_pair's_order": {"agree": 1, "disagree": 0}}, "r²SCAN+rVV10 against rev-vdW-DF2": {"on_each_member's_sign": {"agree": 2, "disagree": 0}, "on_each_pair's_order": {"agree": 1, "disagree": 0}, "mean_difference": -0.025, "mean_absolute_difference_as_percent_of_the_mean_size": 8.6, "mean_absolute_difference_in_changes_between_members_as_percent_of_their_mean_size": 5.6}, "optB88-vdW against rev-vdW-DF2": {"on_each_member's_sign": {"agree": 2, "disagree": 0}, "on_each_pair's_order": {"agree": 1, "disagree": 0}, "mean_difference": 0.055, "mean_absolute_difference_as_percent_of_the_mean_size": 19.0, "mean_absolute_difference_in_changes_between_members_as_percent_of_their_mean_size": 16.7}, "RPBE against rev-vdW-DF2": {"on_each_member's_sign": {"agree": 2, "disagree": 0}, "on_each_pair's_order": {"agree": 1, "disagree": 0}, "mean_difference": 0.075, "mean_absolute_difference_as_percent_of_the_mean_size": 25.9, "mean_absolute_difference_in_changes_between_members_as_percent_of_their_mean_size": 27.8}}}]}